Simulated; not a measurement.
{"formula": "Ba3HfSn2O9", "space_group": "P-3m1", "property": "elastic stiffness", "method": {"name": "r²SCAN, from the stresses under strains of about 1% with the atoms relaxed, at 0 K", "program": "dft", "known_error": "In our tests of r²SCAN on semiconductors and insulators without moments, the bulk modulus was typically 6% from the measured one (167 crystals), and the shear modulus 4%, mostly too high (57)."}, "notes": ["The constants are the independent ones, in Voigt's notation, with x along a and y in the plane of a and b.", "The first three moduli are a polycrystal's, as Hill's means of Reuss's and Voigt's bounds, and they give the sound speeds and the Debye temperature. The hydrostatic bulk modulus is a single crystal's, in the limit of zero pressure. The minimum conductivity is Cahill's estimate of what vibrations alone would carry in the same solid fully disordered, at high temperature, and isn't the crystal's.", "An elastically stable crystal can still have unstable vibrations.", "The values leave out spin–orbit coupling.", "The remaining notes are on the crystal's structure and ground state.", "The gap in r²SCAN is typically 20 to 30% too narrow, by our tests."], "structure": {"cell": {"a": 5.862, "c": 7.181}, "sites": [["Ba", "1a", 0, 0, 0], ["Ba", "2d", "1/3", "2/3", 0.3303], ["Hf", "1b", 0, 0, 0.5], ["Sn", "2d", "1/3", "2/3", 0.833], ["O", "3e", 0.5, 0, 0], ["O", "6i", 0.1671, 0.8329, 0.6673]], "relaxed_in": "r²SCAN", "starting_structure": "a calculated one from the Alexandria database"}, "values": {"bulk_modulus_GPa": 163, "shear_modulus_GPa": 103, "young_modulus_GPa": 256, "poisson_ratio": 0.24, "elastically_stable": true, "elastic_constants_GPa": {"C11": 300, "C12": 94.2, "C13": 95.2, "C33": 299, "C44": 104, "C14": -1.5}, "density_g_per_cm3": 7.55, "hydrostatic_bulk_modulus_GPa": 163, "bulk_modulus_bounds_GPa": [163, 163], "shear_modulus_bounds_GPa": [103, 103], "universal_anisotropy_index": 0.0, "bulk_over_shear_modulus": 1.58, "young_moduli_along_x_y_z_GPa": [255, 255, 253], "linear_compressibilities_along_x_y_z_per_TPa": [2.04, 2.04, 2.04], "longitudinal_sound_speed_km_per_s": 6.31, "transverse_sound_speed_km_per_s": 3.7, "mean_sound_speed_km_per_s": 4.1, "debye_temperature_K": 504, "minimum_lattice_thermal_conductivity_W_per_m_K": 1.3}, "ground_state": {"method": "r²SCAN", "program": "dft", "energy_above_hull_meV_per_atom": 0, "magnetic_order": "none"}, "run_times": {"this_property": ["r²SCAN relaxation in a fixed cell for the elastic constants, 4 runs (15 atoms, 100 k-points): from 8 s (3 steps) to 16 s (4 steps) on 16 vCPUs (AMD EPYC), summing to 50 s."]}}